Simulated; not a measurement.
{"formula": "RhPdGaAl", "space_group": "P4mm", "property": "orbital make-up of the electronic states", "method": {"name": "r²SCAN, with Löwdin's projections of the states", "program": "our DFT code", "known_error": "In our tests on 61 crystals, our DFT code and VASP agreed within 0.05 eV on a centre and 1 point on a share nine times in ten, but another choice of orbitals often changes a share by 10 to 60% of itself, and typically moves a centre by 0.1 eV, or by 0.3 for an early metal's d and 0.7 for a metal's p."}, "notes": ["Our DFT code projects the states on free atoms' orbitals, made orthogonal by Löwdin's method, and our own script averages over energy, so counts and shares are approximate.", "A shell's centre is the mean energy of the middle 80% of its filled states, over all its element's atoms, and its marks are the means around their 10% and 90% points. Its count includes its share of the bonds, so a formally empty shell has one too.", "Energies are from the Fermi level, and states are counted down to −12 eV, or −17 for Ga 4s, Ga 4p and Al 3p. A shell may have gaps between its marks, so its centre is a mean and needn't be a level. Weight in a distant band can pull a mark far out, and the centre too.", "Densities of states are of both spins, and are converged to about 5%, except beside narrow peaks and in dips. Those at the Fermi level are averaged over about 0.1 eV, so beside a steep edge they take in its tail.", "The rest of the states lies in shells that aren't named, such as most elements' outer s, or in no orbital, as between the atoms. Most metals' empty p shells aren't projected on, so their neighbours' counts and shares take in part of that weight."], "values": {"filled_shells": {"Rh 4d": {"electrons_per_atom": 8.5, "centre_eV": -3.3, "lower_mark_eV": -5.8, "upper_mark_eV": -1.6}, "Pd 4d": {"electrons_per_atom": 9.3, "centre_eV": -4.05, "lower_mark_eV": -6.0, "upper_mark_eV": -2.3}, "Ga 4s": {"electrons_per_atom": 1.0, "centre_eV": -8.1, "lower_mark_eV": -10.4, "upper_mark_eV": -3.9}, "Ga 4p": {"electrons_per_atom": 2.1, "centre_eV": -4.65, "lower_mark_eV": -8.7, "upper_mark_eV": -1.1}, "Al 3p": {"electrons_per_atom": 2.1, "centre_eV": -4.67, "lower_mark_eV": -8.2, "upper_mark_eV": -1.2}}, "states_at_the_fermi_level_per_eV_per_atom": 0.32, "mean_states_per_eV_per_atom_in_ranges_from_the_fermi_level": {"−1.5 to 0 eV": 0.29, "−0.3 to 0 eV": 0.32, "0 to 0.3 eV": 0.29, "0 to 1.5 eV": 0.35}, "shares_at_the_fermi_level_percent": {"Rh 4d": 37, "Ga 4p": 18, "Pd 4d": 16, "Al 3p": 16, "Ga 4s": 2, "the rest": 10}, "states_at_the_fermi_level_per_eV_per_atom_of_its_element": {"Rh 4d": 0.48, "Pd 4d": 0.21, "Ga 4s": 0.03, "Ga 4p": 0.24, "Al 3p": 0.2}}, "structure": {"cell": {"a": 2.917, "c": 6.527}, "sites": [["Rh", "1a", 0, 0, 0], ["Pd", "1a", 0, 0, 0.4894], ["Ga", "1b", 0.5, 0.5, 0.7545], ["Al", "1b", 0.5, 0.5, 0.2354]], "relaxed_in": "r²SCAN", "starting_structure": "a calculated one from the Alexandria database"}, "ground_state": {"method": "r²SCAN", "program": "our DFT code", "energy_above_hull_meV_per_atom": 95, "magnetic_order": "none"}, "notes_on_the_results": {"notes": ["Within 1.5 eV of the Fermi level the density of states, per eV and atom and averaged over about 0.1 eV, is highest (0.55) at +0.45 eV. It stays above half of that from +0.18 to +1.08 eV. Within 1.5 eV of the Fermi level it is lowest (0.24) at −0.35 eV."]}, "run_times": {"this_property": ["Our DFT code, r²SCAN single point with density of states (4 atoms, 864 k-points, 4,840-point k-mesh for the density of states): 55 s on 4 vCPUs (Intel Xeon)."]}}